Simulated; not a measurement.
{"formula": "Li4Mn2Ti3V3O16", "space_group": "P1", "property": "magnetic ground state among collinear orders", "method": {"name": "r²SCAN+U (U = 1.7 eV on Mn, 1.4 eV on Ti and 1 eV on V)", "program": "dft", "known_error": "On oxides and halides with a U in our tests, it told rightly whether a magnet has a net moment or is an antiferromagnet in 158 of 184, missed measured ordered moments by 0.3 μB on average, and gave an order to 10 of 11 that really have none. Its competing phases and elements may have used any of our builds. Put on one zero, their energies agreed within 0.13 meV per atom in nine of ten, but about one magnetic run in fifty ended in another state."}, "notes": ["The moments are spins alone, and a site's is that within a sphere whose radius is about 0.4 of its atom's shortest bond.", "A label such as Mn1 counts that element's sites, in the structure's order.", "In our tests on oxides, the gap in r²SCAN with a U missed measured ones by 0.5 eV on average, and was about as often too wide as too narrow."], "caution": "Some of these results are doubtful; see the notes after them.", "structure": {"cell": {"a": 5.887, "b": 5.879, "c": 9.816, "alpha": 90.22, "beta": 90.18, "gamma": 120.17}, "sites": [["Li", "1a", 0, 0, 0], ["Li", "1a", 0.0092, -0.0102, 0.5026], ["Li", "1a", 0.3372, 0.6472, 0.1016], ["Li", "1a", 0.6706, 0.3162, 0.6005], ["Mn", "1a", 0.3502, 0.6736, 0.5016], ["Mn", "1a", 0.6885, 0.3334, 0.0008], ["Ti", "1a", 0.2087, 0.8589, 0.7917], ["Ti", "1a", 0.3537, 0.13, 0.2734], ["Ti", "1a", 0.82, 0.6536, 0.2805], ["V", "1a", 0.1472, 0.3297, 0.7785], ["V", "1a", 0.6695, 0.7961, 0.7793], ["V", "1a", 0.8741, 0.1867, 0.2911], ["O", "1a", 0.0125, -0.0038, 0.1827], ["O", "1a", 0.0099, 0.9872, 0.6851], ["O", "1a", 0.0412, 0.4901, 0.6691], ["O", "1a", 0.1539, 0.3081, 0.395], ["O", "1a", 0.1639, 0.8386, 0.3917], ["O", "1a", 0.3223, 0.1637, 0.8922], ["O", "1a", 0.3384, 0.6555, 0.8912], ["O", "1a", 0.4874, 0.9584, 0.6689], ["O", "1a", 0.5059, 0.5175, 0.6707], ["O", "1a", 0.5178, 0.47, 0.1719], ["O", "1a", 0.5319, 0.0163, 0.1713], ["O", "1a", 0.6726, 0.3268, 0.3897], ["O", "1a", 0.7002, 0.8416, 0.3917], ["O", "1a", 0.8402, 0.1366, 0.8849], ["O", "1a", 0.8635, 0.6857, 0.8917], ["O", "1a", 0.9767, 0.4789, 0.1714]], "relaxed_in": "r²SCAN+U (U = 1.7 eV on Mn, 1.4 eV on Ti and 1 eV on V)", "starting_structure": "a calculated one from the Materials Project"}, "values": {"magnetic_order": "antiferromagnetic", "kind_of_order_is_decided_in_this_method": true, "net_moment_μB_per_formula_unit": 0.0, "site_moments_μB": {"Mn1": [4.11, -4.11], "Mn2": [4.14, -4.14], "V1": [0.76, -0.76], "V2": [0.81, -0.81], "V3": [0.81, -0.81], "O3": [0.06, -0.06], "O4": [0.07, -0.07], "O9": [0.04, -0.04]}, "list_of_orders": [{"order": "the ground state's order (spins opposed in none of the V1–V2 pairs at 2.91 Å, all at 2.99 Å, none of the Mn2–V3 pairs at 3.31 Å, all of the Mn2–V1 pairs at 3.49 Å, none of the Mn2–V2 pairs at 3.53 Å, none at 3.78 Å and none of the Mn2–V1 pairs at 3.84 Å)", "energy_meV_per_magnetic_atom": -1.3}, {"order": "parallel spins", "energy_meV_per_magnetic_atom": 0}, {"order": "spins opposed in none of the V1–V2 pairs at 2.91 Å, none at 2.99 Å, all of the Mn2–V3 pairs at 3.31 Å, none of the Mn2–V1 pairs at 3.49 Å, none of the Mn2–V2 pairs at 3.53 Å, none at 3.78 Å and none of the Mn2–V1 pairs at 3.84 Å", "energy_meV_per_magnetic_atom": 0.6}, {"order": "spins opposed in all of the V1–V2 pairs at 2.91 Å, none at 2.99 Å, none of the Mn2–V3 pairs at 3.31 Å, none of the Mn2–V1 pairs at 3.49 Å, all of the Mn2–V2 pairs at 3.53 Å, none at 3.78 Å and none of the Mn2–V1 pairs at 3.84 Å", "energy_meV_per_magnetic_atom": 2.5}, {"order": "Mn opposed to V (spins opposed in none of the V1–V2 pairs at 2.91 Å, none at 2.99 Å, all of the Mn2–V3 pairs at 3.31 Å, all of the Mn2–V1 pairs at 3.49 Å, all of the Mn2–V2 pairs at 3.53 Å, all at 3.78 Å and all of the Mn2–V1 pairs at 3.84 Å)", "energy_meV_per_magnetic_atom": 17.2}]}, "ground_state": {"method": "r²SCAN+U", "program": "dft", "energy_above_hull_meV_per_atom": 46}, "notes_on_the_results": {"notes": ["By their coarse meshes of k-points, the list's energies can be several meV off.", "Spins are parallel out to 2.92 Å, and opposed in all of the V1–V2 pairs at 2.98 Å and in none of the Mn1–V2 pairs at 3.17 Å.", "This is the lowest state found from 32 collinear starts. The list's distances and energies, per Mn or V atom, are from rougher runs with fewer k-points, on the structure relaxed from parallel spins. With the two compared states relaxed and with the full k-points, this state lies 1.7 meV per Mn or V atom below parallel spins. The list leaves out further states, from +0.9 up.", "The electrons with a U may settle in several states, and this is the lowest that a search found in this cell."]}}